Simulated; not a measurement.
{"conductor": "CoSi2 (fluorite)", "grain_boundary": "asymmetric 61.9° boundary (1 -5 5)/(-7 -1 1) (Σ17)", "guest": "Si in place of Co", "series": ["Si in place of Co at the asymmetric 61.9° boundary (1 -5 5)/(-7 -1 1) (Σ17) of CoSi2 (fluorite)", "7.93 guests per nm² at the asymmetric 61.9° boundary (1 -5 5)/(-7 -1 1) (Σ17) of CoSi2 (fluorite)"], "method_of_the_energies": "Plane-wave PAW DFT in our DFT code, at 0 K, without vibrations or spin–orbit coupling. The periodic cell has 234 atoms, and two boundaries about 16 Å apart, which an inversion makes alike. r²SCAN relaxed its atoms (to 0.015 eV/Å, on a coarser mesh, and without the program's test for saddles) and its third vector. The energies are single points on a mesh of 20 k-points in the whole zone, in a single layer along the normal, with a Gaussian smearing of 0.15 eV extrapolated to none, and with the search for lower electronic states on. Those in PBEsol and RPBE are on r²SCAN's structures, scaled evenly to each method's own bulk volume. The plane waves fade out smoothly around 510 eV in r²SCAN, 450 eV in PBEsol and 450 eV in RPBE. The segregation energy is the mean cost of moving a guest to the boundary from the perfect crystal, so a negative one favours the boundary. In the perfect crystal the guest is the same antisite, which needn't be the way in which the crystal takes up that excess. That cell is fixed, and has 144 sites and 80 k-points. Any of the host's formula units that are gained or lost count at the bulk's energy. The clean boundary has the same cutoffs and k-points.", "method_of_the_resistance": "Landauer transmission at zero bias between two semi-infinite perfect crystals, from plane-wave PAW DFT in our DFT code, in r²SCAN, PBEsol and LAK (the meta-GGA of Lebeda, Aschebrock and Kümmel), all on one structure. The junction's potential comes from a slab of 357 atoms, with about 15 Å or more of each crystal, k-points that span 38 Å or more, a Gaussian smearing of 0.1 eV and no search for lower electronic states. Each crystal's potential comes from a bulk run of its own. The plane waves fade out smoothly around 510 eV in r²SCAN, 390 eV in PBEsol and 570 eV in LAK. The conductance per area, G, is averaged over the electrons' energies at 300 K, with the atoms at rest, and is summed over 58 inequivalent k-points in r²SCAN, on a fixed mesh of 14×8. With G₁ and G₂ the perfect crystals' ballistic conductances, the specific resistance is 1/G − (1/G₁ + 1/G₂)/2, a formula that takes the arriving electrons' directions to be randomised. 1 fΩ m² is 10⁻¹⁵ Ω m². The junction is one boundary of the periodic cell, cut midway to the next on each side, and not relaxed again. The program's second, refined self-consistent run was left out.", "structure_found_by": "The clean boundary is the lowest that r²SCAN relaxed after a search on learned potentials. Each of its repeats was given 8 guests. 4 independent searches, and one more from their best, made 9,327 trials on the learned PET-MAD-XS, many with annealing, that varied the guests' places and the host's atoms. The learned PET-MAD ranked the best, and another learned potential annealed the lowest again. r²SCAN relaxed 24 candidates, and this is the lowest that ended soundly, as the relaxation's mesh ranked them. No larger repeat was tried, and the search kept the boundary to a layer about 10 Å thick. The host could rebuild, so the added resistance includes any change of the host's own form, and the segregation energy any gain that the clean boundary's search had missed. A guest here is one more Si atom and one Co atom fewer, on no fixed site.", "tests": "For three lone O and C atoms at such boundaries in Ru and Cu, finer meshes at the boundary changed the segregation energy by at most 0.025 eV (2.5%). A finer sum over k-points, with 15 Å of each crystal in place of 11, changed the added resistance by at most 3% of itself. Thicker grains weren't tested with a guest. Without one, grains about 1.7 times as thick changed the resistance by 7% in MoSi2, by 4% in Cu and by under 2% in seven other conductors. On 15 ordered grain boundaries in 11 conductors, 25 Å of each crystal in the slab changed the resistance by at most 0.5%. As a second code, SIESTA with TBtrans repeated 21 of our smaller general boundaries and faults in PBEsol, on the same structures and by the same formula. Of those, 9 had guests, and all were drawn at random. Our DFT code's whole resistance differed from SIESTA's by a median 0.9%, and by at most 19%.", "lab_check": "We found no usable measurement of what a known amount of an impurity adds to a boundary's resistance. On elemental metals' clean boundaries this method missed its lab check, as in earlier studies, since real polycrystals resisted up to several times as much. These energies haven't been compared with measurements.", "geometry": {"chosen": "At random, from the boundaries with unlike planes on the two sides that fit a small periodic cell, are turned by over 15° and lie over 10° from a symmetric one, leaving out those near Σ3 to Σ11. It stands for a general boundary, but isn't a draw from a real film's.", "lower grain": {"plane": "(1 -5 5)", "along_x": "[0 -1 -1]"}, "upper grain": {"plane": "(-7 -1 1)", "along_x": "[0 -1 -1]"}, "disorientation_deg": 61.9, "that_smallest_equivalent_rotation's_axis_from_the_boundary's_normal_deg": 37, "sigma": 17, "largest_strain_of_either_grain_in_the_plane_percent": 0.0, "r²SCAN_lattice_constants_A": [5.316, 5.316, 5.316]}, "doubts": ["The added resistance includes any change of the host's own form, which wasn't told apart from the guests' effect.", "Some of these results are doubtful; see the notes after them."], "guests_per_nm2": 7.93, "Si_atoms_beyond_the_formula's_per_nm2": 23.8, "segregation_energy_eV": {"r²SCAN": -0.21, "PBEsol": -0.17, "RPBE": -0.23}, "resistance": {"r²SCAN": {"specific_resistance_fOhm_m2": 2.85, "conductance_per_fOhm_m2": 0.2433, "perfect_crystal's_ballistic_conductance_per_fOhm_m2": {"lower grain": 0.8, "upper grain": 0.792}, "percent_of_channels_reflected": {"lower grain": 69.6, "upper grain": 69.3}, "percent_that_must_reflect_for_want_of_a_channel_at_the_same_wavevector_of_this_cell": {"lower grain": 6.0, "upper grain": 5.0}, "change_in_the_resistance_on_every_other_k_point_percent": -0.1}, "PBEsol": {"specific_resistance_fOhm_m2": 2.66, "conductance_per_fOhm_m2": 0.2563, "perfect_crystal's_ballistic_conductance_per_fOhm_m2": {"lower grain": 0.806, "upper grain": 0.801}, "percent_of_channels_reflected": {"lower grain": 68.2, "upper grain": 68.0}, "percent_that_must_reflect_for_want_of_a_channel_at_the_same_wavevector_of_this_cell": {"lower grain": 6.0, "upper grain": 5.0}, "change_in_the_resistance_on_every_other_k_point_percent": -0.2}, "LAK": {"specific_resistance_fOhm_m2": 3.07, "conductance_per_fOhm_m2": 0.2309, "perfect_crystal's_ballistic_conductance_per_fOhm_m2": {"lower grain": 0.796, "upper grain": 0.784}, "percent_of_channels_reflected": {"lower grain": 71.0, "upper grain": 70.6}, "percent_that_must_reflect_for_want_of_a_channel_at_the_same_wavevector_of_this_cell": {"lower grain": 6.0, "upper grain": 5.0}, "change_in_the_resistance_on_every_other_k_point_percent": 0.3}}, "its_range_across_methods_as_percent_of_their_mean": 14.3, "resistivity_that_one_such_boundary_across_a_line_every_10_nm_would_add_uOhm_cm": {"r²SCAN": 28.5, "PBEsol": 26.6, "LAK": 30.7}, "the_clean_boundary": {"r²SCAN_energy_J_m2": 1.13, "specific_resistance_fOhm_m2": {"r²SCAN": 2.97, "PBEsol": 2.86, "LAK": 3.09}}, "added_resistance": {"fOhm_m2": {"r²SCAN": -0.11, "PBEsol": -0.2, "LAK": -0.02}, "as_percent_of_the_clean": {"r²SCAN": -3.8, "PBEsol": -7.1, "LAK": -0.7}, "agreement": "It's within our margin of 1.5% in some of the methods.", "fOhm_m2_on_every_other_k_point": {"r²SCAN": -0.16, "PBEsol": -0.26, "LAK": -0.05}}, "the_boundary": {"about": "In r²SCAN, against the perfect crystal with as many atoms, so that the excess volume and the changes in pairs include the change of composition. An atom is disturbed if its dozen or so nearest neighbours lie, as a root mean square, over 0.23 Å from their places on either side, where one of the wrong element counts as missing. A guest's neighbours reach to 1.25 times its shortest bond to another element, allowing for the atoms' sizes.", "the_guest_in_the_bulk": {"sort": "in an atom's place", "neighbours_A": [["Si", 2.45], ["Si", 2.45], ["Si", 2.45], ["Si", 2.45], ["Si", 2.45], ["Si", 2.45], ["Si", 2.45], ["Si", 2.45], ["Co", 3.75], ["Co", 3.75], ["Co", 3.75], ["Co", 3.75], ["Co", 3.75], ["Co", 3.75], ["Co", 3.75], ["Co", 3.75], ["Co", 3.75], ["Co", 3.75], ["Co", 3.75], ["Co", 3.75]], "Voronoi_volume_A3": 12.7}, "with_the_guests": {"repeat's_area_A2": 100.9, "excess_volume_A3_per_A2": 1.2, "disturbed_atoms_per_nm2": 65.4, "thickness_of_their_layer_A": 12.0, "change_in_pairs_within_2.48_A_per_nm2": {"Si–Si": 31.7, "Si–Co": -64.4, "Co–Co": 0.0}, "shortest_distances_A": {"Si–Si": {"here": 2.26, "in_the_bulk": 2.66}, "Si–Co": {"here": 2.2, "in_the_bulk": 2.3}, "Co–Co": {"here": 3.38, "in_the_bulk": 3.76}}, "roomiest_hole's_distance_to_its_atoms_A": {"here": 2.37, "in_the_bulk": 2.3}}, "clean": {"repeat's_area_A2": 100.9, "excess_volume_A3_per_A2": 0.18, "disturbed_atoms_per_nm2": 66.4, "thickness_of_their_layer_A": 9.1, "change_in_pairs_within_2.48_A_per_nm2": {"Si–Si": 5.9, "Si–Co": -12.9, "Co–Co": 0.0}, "shortest_distances_A": {"Si–Si": {"here": 2.29, "in_the_bulk": 2.66}, "Si–Co": {"here": 2.17, "in_the_bulk": 2.3}, "Co–Co": {"here": 2.54, "in_the_bulk": 3.76}}, "roomiest_hole's_distance_to_its_atoms_A": {"here": 2.3, "in_the_bulk": 2.3}}}, "structure": {"repeat_in_the_plane_A": [[7.5173, 0.0, 0.0], [1.8793, 13.4211, 0.0]], "lower_crystal": {"fills_the_heights_below_A": 0.0, "vectors_A": [[-3.7586, 0.0, 0.0], [-1.8793, -13.4211, 0.0], [0.0, 5.2632, 0.7443]], "atoms_A": [["Co", 9.397, -2.632, -0.372], ["Si", 7.517, -1.316, -0.186], ["Si", 3.759, 1.316, 0.186]]}, "atoms_between_A": [["Si", 7.519, 1.266, 0.192], ["Si", 3.761, 1.287, 0.201], ["Co", 1.877, 2.613, 0.41], ["Co", 5.642, 2.612, 0.41], ["Si", 3.76, 3.944, 0.615], ["Si", 7.517, 3.957, 0.616], ["Si", 3.764, 6.597, 0.914], ["Si", 7.514, 6.611, 0.919], ["Co", 1.885, 7.909, 1.04], ["Co", 5.633, 7.934, 1.054], ["Si", 7.529, 9.217, 1.259], ["Si", 3.748, 9.223, 1.26], ["Si", 7.525, 11.768, 1.682], ["Si", 3.758, 11.769, 1.682], ["Co", 5.641, 13.111, 1.932], ["Co", 1.882, 13.11, 1.982], ["Si", 5.646, 1.059, 2.083], ["Si", 1.875, 1.059, 2.083], ["Si", 1.873, 3.724, 2.407], ["Si", 5.651, 3.721, 2.407], ["Co", 7.517, 5.129, 2.696], ["Co", 3.763, 5.101, 2.701], ["Si", 5.635, 6.384, 2.708], ["Si", 1.885, 6.382, 2.713], ["Si", 1.884, 8.824, 3.116], ["Si", 5.639, 8.844, 3.122], ["Co", 7.539, 10.05, 3.43], ["Co", 3.741, 10.059, 3.431], ["Si", 5.643, 11.38, 3.462], ["Si", 1.88, 11.471, 3.54], ["Si", 3.763, 0.936, 3.859], ["Si", 7.523, 0.794, 3.96], ["Si", 7.522, 3.422, 4.131], ["Si", 3.763, 3.415, 4.15], ["Co", 1.866, 2.222, 4.209], ["Co", 5.661, 2.221, 4.211], ["Si", 3.768, 6.118, 4.77], ["Si", 7.527, 6.104, 4.775], ["Si", 7.523, 8.562, 5.186], ["Si", 3.761, 8.571, 5.187], ["Si", 7.526, 11.432, 5.201], ["Si", 3.763, 11.433, 5.204], ["Co", 5.644, 12.686, 5.288], ["Si", 5.653, 0.453, 5.628], ["Si", 1.873, 0.452, 5.628], ["Si", 5.641, 5.344, 6.015], ["Si", 1.897, 5.336, 6.017], ["Si", 5.646, 3.045, 6.386], ["Si", 1.884, 3.039, 6.387], ["Si", 5.645, 8.854, 6.782], ["Si", 1.884, 8.834, 6.812], ["Si", 7.575, 10.711, 7.41], ["Si", 3.733, 10.709, 7.411], ["Si", 5.646, 12.454, 7.585], ["Si", 1.894, 12.423, 7.789], ["Si", 5.64, 6.74, 7.797], ["Si", 1.882, 6.719, 7.808], ["Si", 3.767, 2.663, 7.911], ["Si", 7.523, 2.674, 7.943], ["Si", 5.693, 0.725, 7.99], ["Si", 1.853, 0.731, 7.991], ["Co", 5.655, 10.369, 8.565], ["Co", 1.895, 10.306, 8.634], ["Co", 3.773, 0.694, 9.199], ["Si", 7.517, 6.549, 9.204], ["Si", 3.769, 6.543, 9.206], ["Co", 7.532, 0.738, 9.292], ["Si", 3.744, 4.236, 9.71], ["Si", 7.501, 4.25, 9.727], ["Si", 5.659, 8.469, 9.743], ["Si", 1.901, 8.432, 9.78], ["Si", 7.525, 10.166, 9.981], ["Si", 3.783, 10.165, 9.981], ["Si", 5.657, 11.998, 10.28], ["Si", 1.898, 11.991, 10.321], ["Si", 1.904, 0.38, 10.647], ["Si", 5.644, 0.38, 10.647], ["Co", 3.789, 8.011, 10.887], ["Co", 7.527, 8.015, 10.887], ["Si", 3.778, 2.057, 11.069], ["Si", 7.536, 2.074, 11.114], ["Si", 1.878, 4.025, 11.299], ["Si", 5.634, 4.024, 11.302], ["Co", 3.785, 11.733, 11.591], ["Co", 7.528, 11.734, 11.592], ["Si", 3.784, 6.006, 11.881], ["Si", 7.539, 6.008, 11.884], ["Si", 1.898, 7.791, 12.238], ["Si", 5.656, 7.79, 12.24], ["Co", 1.907, 1.988, 12.324], ["Co", 5.648, 1.987, 12.325], ["Si", 3.784, 9.636, 12.574], ["Si", 7.538, 9.638, 12.574], ["Si", 1.898, 11.445, 12.905], ["Si", 5.656, 11.444, 12.909], ["Co", 1.903, 5.588, 12.998], ["Co", 5.659, 5.583, 13.002], ["Si", 7.538, 13.292, 13.292], ["Si", 3.783, 13.292, 13.291], ["Si", 7.535, 1.695, 13.677], ["Si", 3.776, 1.696, 13.682], ["Co", 1.902, 9.341, 13.866], ["Co", 5.66, 9.339, 13.869], ["Si", 1.906, 3.522, 14.052], ["Si", 5.662, 3.519, 14.053], ["Si", 7.539, 5.356, 14.404], ["Si", 3.779, 5.357, 14.407], ["Co", 1.902, 13.01, 14.576], ["Co", 5.66, 13.011, 14.579], ["Si", 5.663, 7.202, 14.765], ["Si", 1.906, 7.204, 14.766], ["Si", 3.78, 9.068, 15.165], ["Si", 7.54, 9.068, 15.165], ["Co", 7.542, 3.276, 15.362], ["Co", 3.782, 3.277, 15.368], ["Si", 5.665, 10.913, 15.544], ["Si", 1.907, 10.913, 15.545]], "upper_crystal": {"fills_the_heights_above_A": 15.714, "vectors_A": [[-3.7586, 0.0, 0.0], [1.8794, -13.4211, 0.0], [0.0, 3.6842, 0.7443]], "atoms_A": [["Co", 11.3, 10.633, 16.831], ["Si", 9.421, 10.897, 15.528], ["Si", 5.662, 11.423, 12.923]]}}, "notes_on_the_results": {"doubts": ["Fewer than two of the independent searches ended on a form that r²SCAN puts within 0.03 J/m² of this one, so a lower one may well exist.", "The disturbed atoms spread over 12 Å, which leaves on average only 4 Å of undisturbed crystal between one boundary and the next, so thicker grains may give other values.", "In r²SCAN, PBEsol and LAK: a crystal's potential in the slab strays from its bulk's by over 0.15 eV somewhere, so the slab may be too short."]}, "run_times": ["search for the boundary's low forms, on the learned potentials PET-MAD-XS and PET-MAD, 5 runs: 6,032 to 6,071 s each on 32 vCPUs (AMD EPYC).", "anneals by molecular dynamics, and relaxations with a learned potential, and not DFT, 2 runs (234 to 240 atoms): 458 to 461 s each on one shared H100.", "r²SCAN relaxation of a form of the boundary, in our DFT code, 24 runs (234 to 240 atoms): 154 to 651 s each on 16 vCPUs (AMD EPYC, AMD EPYC 9755, Intel Xeon, Intel Xeon 6975P-C).", "r²SCAN relaxation of the guest in the perfect crystal, in our DFT code (144 atoms): 13 s on one H100.", "r²SCAN single point of the perfect supercell, in our DFT code, 2 runs (144 atoms): 8 to 44 s each on one H100.", "r²SCAN single point of the guest in the perfect crystal, in our DFT code (144 atoms): 62 s on one H100.", "PBEsol relaxation of the bulk, in our DFT code (3 atoms): 7 s on 16 vCPUs (AMD EPYC).", "PBEsol single point of the guest in the perfect crystal, in our DFT code (144 atoms): 35 s on one H100.", "PBEsol single point of the perfect supercell, in our DFT code (144 atoms): 27 s on one H100.", "RPBE relaxation of the bulk, in our DFT code (3 atoms): 10 s on 16 vCPUs (AMD EPYC).", "RPBE single point of the guest in the perfect crystal, in our DFT code (144 atoms): 35 s on one H100.", "RPBE single point of the perfect supercell, in our DFT code (144 atoms): 31 s on one H100.", "r²SCAN single point of the bicrystal with its guests, in our DFT code (234 atoms): 47 s on one H100.", "r²SCAN single points of the grains' perfect crystals, in our DFT code (3 atoms): 16 s on one H200.", "PBEsol single point of the bicrystal with its guests, in our DFT code (234 atoms): 36 s on one H100.", "PBEsol single points of the grains' perfect crystals, in our DFT code (3 atoms): 15 s on one H200.", "RPBE single point of the bicrystal with its guests, in our DFT code (234 atoms): 21 s on one H100.", "RPBE single points of the grains' perfect crystals, in our DFT code (3 atoms): 13 s on one H200.", "r²SCAN single point of the bicrystal, in our DFT code (234 atoms): 47 s on one H200.", "PBEsol single point of the bicrystal, in our DFT code (234 atoms): 19 s on one H200.", "RPBE single point of the bicrystal, in our DFT code (234 atoms): 36 s on one H200.", "r²SCAN transmission in our DFT code, 2 runs (357 atoms): 167 to 174 s each on one H100.", "PBEsol transmission in our DFT code, 2 runs (357 atoms): 125 to 136 s each on one H100.", "LAK transmission in our DFT code, 2 runs (357 atoms): 200 to 206 s each on one H100."]}